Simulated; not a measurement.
{"formula": "Ca3Zn4Sn4", "space_group": "Immm", "property": "orbital make-up of the electronic states", "method": {"name": "r²SCAN, with Löwdin's projections of the states", "program": "our DFT code", "known_error": "In our tests on 61 crystals, our DFT code and VASP agreed within 0.05 eV on a centre and 1 point on a share nine times in ten, but another choice of orbitals often changes a share by 10 to 60% of itself, and typically moves a centre by 0.1 eV, or by 0.3 for an early metal's d and 0.7 for a metal's p."}, "notes": ["Our DFT code projects the states on free atoms' orbitals, made orthogonal by Löwdin's method, and our own script averages over energy, so counts and shares are approximate.", "A shell's centre is the mean energy of the middle 80% of its filled states, over all its element's atoms, and its marks are the means around their 10% and 90% points. Its count includes its share of the bonds, so a formally empty shell has one too.", "In our tests against measurement (in arXiv:1505.05245 and arXiv:2007.11150), r²SCAN put the d states of Zn and Cd 1.6 to 3.2 eV too high.", "Energies are from the Fermi level, and states are counted down to −17 eV. A shell may have gaps between its marks, so its centre is a mean and needn't be a level. Weight in a distant band can pull a mark far out, and the centre too.", "Densities of states are of both spins, and are converged to about 5%, except beside narrow peaks and in dips. Those at the Fermi level are averaged over about 0.1 eV, so beside a steep edge they take in its tail.", "The rest of the states lies in shells that aren't named, such as most elements' outer s, or in no orbital, as between the atoms. Most metals' empty p shells aren't projected on, so their neighbours' counts and shares take in part of that weight.", "The empty d shell of Ca is projected on for the shares, and not for the counts.", "The d shell of Ca is wide enough to take in part of the neighbours' states, so its weight at the Fermi level can be too high.", "These states are calculated without spin–orbit coupling, which would split Sn 5p.", "The remaining notes are on the crystal's structure and ground state.", "r²SCAN puts grey tin, the reference for Sn, about 0.1 eV per atom too far below white tin, the metal (against the real difference in Mehl et al., arXiv:2010.07168). So a metal's formation energy can be about 0.1 eV too high for each Sn atom, as our fit to measured intermetallics also finds, with a wide scatter. That changes its energy above the hull only where elemental Sn is a competing phase."], "values": {"filled_shells": {"Zn 3d": {"electrons_per_atom": 10.0, "centre_eV": -7.98, "lower_mark_eV": -8.3, "upper_mark_eV": -7.7}, "Sn 5s": {"electrons_per_atom": 1.7, "centre_eV": -7.83, "lower_mark_eV": -9.7, "upper_mark_eV": -3.7}, "Sn 5p": {"electrons_per_atom": 4.0, "centre_eV": -2.71, "lower_mark_eV": -6.1, "upper_mark_eV": -0.9}}, "states_at_the_fermi_level_per_eV_per_atom": 0.16, "mean_states_per_eV_per_atom_in_ranges_from_the_fermi_level": {"−1.5 to 0 eV": 0.31, "−0.3 to 0 eV": 0.16, "0 to 0.3 eV": 0.21, "0 to 1.5 eV": 0.37}, "shares_at_the_fermi_level_percent": {"Sn 5p": 45, "Ca 3d": 26, "Sn 5s": 4, "Zn 3d": 1, "the rest": 24}, "states_at_the_fermi_level_per_eV_per_atom_of_its_element": {"Ca 3d": 0.15, "Zn 3d": 0.005, "Sn 5s": 0.016, "Sn 5p": 0.2}}, "structure": {"cell": {"a": 4.773, "b": 7.024, "c": 15.218}, "sites": [["Ca", "2a", 0, 0, 0], ["Ca", "4j", 0.5, 0, 0.3744], ["Zn", "8l", 0, 0.3137, 0.332], ["Sn", "4h", 0, 0.2007, 0.5], ["Sn", "4i", 0, 0, 0.2201]], "relaxed_in": "r²SCAN", "starting_structure": "a calculated one from the Alexandria database"}, "ground_state": {"method": "r²SCAN", "program": "our DFT code", "energy_above_hull_meV_per_atom": 32, "magnetic_order": "none"}, "notes_on_the_results": {"notes": ["Within 1.5 eV of the Fermi level the density of states, per eV and atom and averaged over about 0.1 eV, is highest (0.59) at the lower end of that range. Within 1.5 eV of the Fermi level it is lowest (0.13) at −0.05 eV."]}, "run_times": {"this_property": ["Our DFT code, r²SCAN single point with density of states, 2 runs (11 atoms, 8×8×8 k-mesh, 15×15×15 k-mesh for the density of states): 55 to 64 s each on 16 vCPUs (AMD EPYC).", "Of these, the runs added for the analysis of the shells (methods run: r²SCAN) used 17 vCPU-minutes.", "Of these, the runs added for the analysis of the Fermi level (methods run: r²SCAN) used 15 vCPU-minutes.", "A calculation may also rest on runs that weren't added for it."]}}